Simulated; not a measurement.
{"formula": "Pd3AuTe8", "space_group": "C2/m", "property": "Mössbauer parameters", "of": {"nucleus": "197Au"}, "method": {"name": "r²SCAN+rVV10", "program": "dft", "known_error": "Those of linear gold(I) were 11 to 38% too small, and those of square-planar gold(III) up to 1.9 mm/s off, most of all where the measured one is near zero."}, "notes": ["Spin–orbit coupling is left out, which can move the gradients at and beside Au and Te. In our tests it moved some heavy elements' by next to nothing, and Bi's in Bi₂Se₃ by over half."], "structure": {"cell": {"a": 10.281, "b": 8.159, "c": 8.75, "beta": 125.83}, "sites": [["Pd", "2a", 0, 0, 0], ["Pd", "4f", 0.25, 0.25, 0.5], ["Au", "2b", 0, 0.5, 0], ["Te", "4i", 0.0343, 0, 0.3356], ["Te", "4i", 0.4672, 0, 0.6497], ["Te", "8j", 0.2191, 0.2447, 0.1699]], "relaxed_in": "r²SCAN+rVV10", "starting_structure": "a calculated one from the Alexandria database"}, "values": {"sites": {"Au": {"isomer_shift_mm_per_s": null, "quadrupole_splitting_mm_per_s": 0.99, "Vzz_1e21_V_per_m2": 8.91, "asymmetry": 0.54, "Vzz_axis": "at 79° to its shortest bond (to Te)"}}}, "ground_state": {"method": "r²SCAN+rVV10", "program": "dft", "energy_above_hull_meV_per_atom": 7, "magnetic_order": "none"}, "notes_on_the_results": {"notes": ["The parameters are for atoms at rest. Velocities are for the γ ray of 77.3 keV. The splitting has the sign of eQVzz, for the ground level's tabulated quadrupole moment Q of +547 mb (Stone, IAEA, INDC(NDS)-0833, 2021).", "At Au the isomer shift comes out as +1.82 mm/s.", "By Löwdin's projections in the DFT code, Au's d orbitals hold 9.58 electrons, and dxy + dx²−y² − (dxz + dyz)/2 − dz² is −0.06, with z along the axis of Vzz. These counts move charge from anions to cations, so they compare only between sites with like neighbours, and to about 0.03 electron. A positive imbalance makes Vzz more positive, but uneven p orbitals, which aren't counted, often outweigh it.", "The isomer shift is against a source in Pt, from the density at the nucleus by a straight line that is fitted to the measured shifts of 12 sites. It misses those by nearly a fifth of their range, so the shift isn't given as a value.", "The remaining notes are on the crystal's structure and ground state.", "The crystal's relaxation began in space group P-1 with 12 atoms in the primitive cell, and ended within 0.03 Å of the higher symmetry of space group C2/m."]}, "run_times": {"this_property": ["r²SCAN+rVV10 single point with electric field gradients (12 atoms, 768 k-points): 2.0 min on 16 vCPUs (Intel Xeon).", "r²SCAN+rVV10 single point with electric field gradients on a coarser k-mesh as a check (12 atoms, 360 k-points): 2.0 min on 16 vCPUs (Intel Xeon).", "r²SCAN+rVV10 single point (12 atoms, 360 k-points): 87 s on 16 vCPUs (Intel Xeon).", "Together these used 87 vCPU-minutes."]}}